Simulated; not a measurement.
{"formula": "Cu2SiTe3", "space_group": "Cc", "property": "surface energy and band edges", "of": {"face": "(1 1 0)", "terminations": ["Cu, with Te at 0.65 Å and Cu at 1.02 Å beneath it as cut", "Te, with Cu at 0.77 Å and Te at 0.95 Å beneath it as cut"]}, "method": {"name": "r²SCAN+rVV10 on a slab", "program": "dft"}, "notes": ["The cut breaks 9.7 Cu–Te (2.54 to 2.59 Å) bonds per nm², for the two new faces together.", "The slab's two sides differ, so its energy and stress are their means, and any pair of numbers is in the order of the terminations.", "The slab is bare and stoichiometric. A learned potential (PET-OMat) chose its cut.", "The values leave out spin–orbit coupling.", "The remaining notes are on the crystal's structure and ground state.", "The ground state's two gaps alone don't show whether spin–orbit coupling has inverted the bands.", "r²SCAN+rVV10 puts Cu's and Ag's filled d levels too high, so such a compound's gap is typically 0.6 to 1.1 eV too narrow, and can close.", "With spin–orbit coupling a gap in r²SCAN+rVV10 is usually too narrow, unless the bands are inverted, so it needn't be nearer the real one than the gap without."], "caution": "Some of these results are doubtful; see the notes after them.", "structure": {"cell": {"a": 7.191, "b": 12.532, "c": 7.208, "beta": 108.97}, "sites": [["Cu", "4a", 0, 0.0851, 0], ["Cu", "4a", 0.0127, 0.2534, 0.5045], ["Si", "4a", 0.0219, 0.415, 0.0201], ["Te", "4a", 0.3799, 0.084, 0.1345], ["Te", "4a", 0.3858, 0.2481, 0.6329], ["Te", "4a", 0.391, 0.4151, 0.1265]], "relaxed_in": "r²SCAN+rVV10", "starting_structure": "a calculated one from the Materials Project", "slab": {"atoms": 36, "thickness_A": 17.9, "surface_cell": {"a": 7.21, "b": 7.22, "gamma": 80.7}}}, "values": {"mean_surface_energy_J_per_m2": null, "ionisation_energy_eV": null, "electron_affinity_eV": null}, "ground_state": {"method": "r²SCAN+rVV10", "program": "dft", "energy_above_hull_meV_per_atom": 21, "magnetic_order": "none"}, "notes_on_the_results": {"notes": ["As cut, the slab seems to have an electric field inside, from a polar cut or from charge that passes between its sides, and it wasn't relaxed. Another termination of this face needn't have one. Such a field tilts a slab's levels, and makes its energy depend on its thickness. So its figures are unreliable, and none is given as a value.", "The remaining notes are on the crystal's structure and ground state.", "Only estimates put some other structures of this formula higher, so one may still be lower. They rest on stored DFT results in the DFT code's r²SCAN, shifted by a fit to the scale of the DFT code's r²SCAN+rVV10. Only the shift depends on structures that a learned potential relaxed."], "on_the_method": {"known_error": "None applies, since it gives no value."}}, "run_times": {"this_property": ["The learned potential PET-OMat, first guess at the structure, which DFT may not use (12 atoms): 11 s on 4 vCPUs (AMD EPYC).", "The learned potential PET-OMat, screening and relaxations of candidate slabs, 5 runs (at most 128 atoms): from 68 s (1 face) to 6.2 min (15 faces) on 16 vCPUs (AMD EPYC), summing to 12 min.", "r²SCAN+rVV10 single point, 8 runs: from 26 s (12 atoms, 80 k-points) to 12 min (12 atoms, 704 k-points) on 4 vCPUs, summing to 28 min.", "r²SCAN+rVV10 single point, 25 runs: from 15 s (24 atoms, 9 k-points, cell with vacuum) to 9.6 min (120 atoms, 24 k-points, cell with vacuum) on 16 vCPUs, summing to 54 min.", "r²SCAN+rVV10 single point, 2 runs (cell with vacuum): 5 s (72 atoms, 8 k-points) and 6 s (36 atoms, 48 k-points) on one H100 GPU.", "r²SCAN+rVV10 single point, 5 runs: from 51 s (24 atoms, 48 k-points) to 1.8 min (12 atoms, 640 k-points) on 4 vCPUs, summing to 6.0 min.", "r²SCAN+rVV10 relaxation in a fixed cell (24 atoms, 16 k-points, cell with vacuum, 5 steps): 1.7 min on 4 vCPUs (AMD EPYC 9R45).", "r²SCAN+rVV10 relaxation in a fixed cell, 12 runs (cell with vacuum): from 39 s (24 atoms, 12 k-points, 6 steps) to 12 min (120 atoms, 12 k-points, 8 steps) on 16 vCPUs, summing to 35 min.", "r²SCAN+rVV10 single point with band energies, 3 runs (36 atoms, bands at 20 k-points, cell with vacuum): from 51 s (16 k-points) to 2.6 min (56 k-points) on 16 vCPUs (AMD EPYC), summing to 4.5 min.", "r²SCAN+rVV10 single point with band energies, 2 runs (12 atoms, bands at 1 k-point): 16 s (4×4×4 k-mesh) and 19 s (60 k-points) on 4 vCPUs (AMD EPYC).", "HSE06 single point with band energies (12 atoms, 60 k-points, bands at 4 k-points): 56 s on 16 vCPUs (AMD EPYC).", "HSE06 single point (12 atoms, 60 k-points): 3.5 min on 16 vCPUs (AMD EPYC).", "HSE06 single point, 5 runs (cell with vacuum): from 75 s (24 atoms, 9 k-points) to 17 min (72 atoms, 6 k-points) on 16 vCPUs (AMD EPYC), summing to 26 min.", "Together these used 38 vCPU-hours and 11 s of an H100.", "These runs were for 9 cuts of its faces together."]}}